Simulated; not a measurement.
{"formula": "SrGeWO6", "space_group": "P312", "property": "surface energy and band edges", "of": {"face": "(1 0 -1 1)", "terminations": ["2 O, with Ge at 0.47 Å beneath it as cut", "2 O, with W at 0.48 Å beneath it as cut"]}, "method": {"name": "r²SCAN on a slab", "program": "dft"}, "notes": ["The cut breaks 5.6 Sr–O (2.55 Å), 2.8 Ge–O (1.90 Å) and 2.8 W–O (1.92 Å) bonds per nm², for the two new faces together.", "The slab's two sides differ, so its energy and stress are their means, and any pair of numbers is in the order of the terminations.", "The slab is bare and stoichiometric. A learned potential (PET-OMat) chose its cut.", "The values leave out spin–orbit coupling.", "The remaining notes are on the crystal's structure and ground state.", "In a wide-gap oxide of Ti, V, Nb, Ta, Mo or W, the gap in r²SCAN is typically 0 to 15% below the measured edge of absorption, by our tests."], "caution": "Some of these results are doubtful; see the notes after them.", "values": {"mean_surface_energy_J_per_m2": null, "ionisation_energy_eV": null, "electron_affinity_eV": null}, "structure": {"cell": {"a": 5.102, "c": 5.355}, "sites": [["Sr", "1a", 0, 0, 0], ["Ge", "1d", "1/3", "2/3", 0.5], ["W", "1f", "2/3", "1/3", 0.5], ["O", "6l", 0.0035, 0.3885, 0.6994]], "relaxed_in": "r²SCAN", "starting_structure": "a calculated one from the Open Quantum Materials Database", "slab": {"atoms": 45, "thickness_A": 17.0, "surface_cell": {"a": 5.1, "b": 7.4, "gamma": 69.8}}}, "ground_state": {"method": "r²SCAN", "program": "dft", "energy_above_hull_meV_per_atom": 90, "magnetic_order": "none"}, "notes_on_the_results": {"notes": ["As cut, the slab has an electric field inside, from a polar cut or from charge that passes between its sides, and it wasn't relaxed. Another termination of this face needn't have one. Such a field tilts a slab's levels, and makes its energy depend on its thickness. So its figures are unreliable, and none is given as a value."], "on_the_method": {"known_error": "None applies, since it gives no value."}}, "run_times": {"this_property": ["The learned potential PET-OMat, first guess at the structure, which DFT may not use (9 atoms): 8 s on 4 vCPUs (Intel Xeon).", "The learned potential PET-OMat, screening and relaxations of candidate slabs, 4 runs (at most 128 atoms): from 93 s (1 face) to 9.1 min (13 faces) on 16 vCPUs (AMD EPYC), summing to 15 min.", "r²SCAN relaxation in a fixed cell, 7 runs (cell with vacuum): from 32 s (36 atoms, 6 k-points, 11 steps) to 1.9 min (54 atoms, 6 k-points, 11 steps) on 16 vCPUs, summing to 7.6 min.", "r²SCAN single point, 11 runs: from 17 s (36 atoms, 12 k-points, cell with vacuum) to 3.2 min (45 atoms, 88 k-points, cell with vacuum) on 16 vCPUs, summing to 8.8 min.", "r²SCAN single point, 6 runs: from 8 s (9 atoms, 120 k-points) to 26 s (54 atoms, 4 k-points, cell with vacuum) on 4 vCPUs (AMD EPYC), summing to 1.8 min.", "r²SCAN single point with band energies, 3 runs (cell with vacuum): from 58 s (54 atoms, 12 k-points, bands at 22 k-points) to 1.8 min (81 atoms, 9 k-points, bands at 16 k-points) on 16 vCPUs (Intel Xeon), summing to 4.4 min.", "r²SCAN single point with band energies (9 atoms, 4×4×4 k-mesh, bands at 1 k-point): 8 s on 4 vCPUs (AMD EPYC).", "HSE06 single point with band energies (9 atoms, 4×4×4 k-mesh, bands at 1 k-point): 17 s on 16 vCPUs (AMD EPYC).", "HSE06 single point, 3 runs (cell with vacuum): from 59 s (54 atoms, 4 k-points) to 1.8 min (54 atoms, 6 k-points) on 16 vCPUs, summing to 3.9 min.", "Together these used 11 vCPU-hours.", "These runs were for 5 cuts of its faces together."]}}